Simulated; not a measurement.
{"formula": "Sr2Pd6Bi", "space_group": "C2/m", "property": "optical response and colour of a metal", "method": {"name": "r²SCAN", "program": "dft", "known_error": "In our tests on 21 metals, its reflectance near 633 nm missed the measured one by 4 percentage points in the median, but by 19 to 28 in copper, TiN and AuAl₂, and in an earlier test by 38 in VN."}, "notes": ["The spectrum is that of independent particles, without local fields or spin–orbit coupling. The free electrons' damping isn't calculated, but taken as 0.1 eV. The transitions between bands are smeared by 0.1 eV, and their lifetimes, which would smooth peaks and dips, are left out.", "A reflectance is a flat surface's at normal incidence, and the colour is that of its mirror reflection in daylight. They and ε are means over polarisations. The film is free-standing and has that mean ε, and the sunlight is AM1.5G. The sphere is far smaller than the wavelength, and a value for a range is a mean over photon energy.", "The lowest plasmon is taken as the first energy at which ε₁ rises through zero with an ε₂ under 2, or under 5 if that zero is sharp."], "structure": {"cell": {"a": 10.265, "b": 5.869, "c": 6.41, "beta": 104.44}, "sites": [["Sr", "4i", 0.3627, 0, 0.1783], ["Pd", "4i", 0.1186, 0, 0.6685], ["Pd", "8j", 0.1444, 0.2661, 0.3246], ["Bi", "2a", 0, 0, 0]], "relaxed_in": "r²SCAN", "starting_structure": "a calculated one from the Alexandria database"}, "values": {"unscreened_plasma_energy_of_free_electrons_eV": 3.68, "least_unscreened_plasma_energy_over_polarisations_eV": 3.14, "polarisation_of_plasmon_and_onset": "in the direction in which the crystal conducts best", "lowest_plasmon_eV": null, "interband_onset_eV": null, "reflectance_percent": {"450 nm": 47, "550 nm": 49, "633 nm": 56, "650 nm": 56}, "permittivity_at_633_nm": {"ε1": -5.0, "ε2": 14}, "interband_ε2": {"0.5 eV": 63, "0.75 eV": 33, "1 eV": 30, "1.25 eV": 26, "1.5 eV": 20, "2 eV": 13, "3 eV": 9.0, "5 eV": 5.4}, "plasmonic_quality_−ε1/ε2_at_633_nm": 0.35, "colour_CIELAB": {"L*": 77, "a*": 5, "b*": 4, "C*": 6}, "sunlight_absorbed_by_an_opaque_piece_percent": 42, "daylight_through_a_10_nm_film_percent": 36, "width_of_hyperbolic_range_eV": 0.0, "absorption_of_a_small_sphere_in_water_um2_per_um3": {"400 to 700 nm": 23, "700 to 1350 nm": 6.4}, "mean_interband_ε2_from_800_to_2500_nm": 31}, "ground_state": {"method": "r²SCAN", "program": "dft", "energy_above_hull_meV_per_atom": 45, "magnetic_order": "none"}, "notes_on_the_results": {"notes": ["The free electrons' plasma energy is 3.68 eV (4.3 at 35° from c, 3.5 at 20° from a and 3.1 along b). The plasmon is given for light polarised in the direction in which the crystal conducts best. That polarisation's ε₁ first rises through zero at 7.21 eV, but with an ε₂ of 2.4 that is too damped to count as a plasmon. With such a loss a zero counts only if its width is under a fifth of its energy, and this one's width is 4.82 eV. That polarisation has no plasmon up to 24 eV.", "For light polarised in the direction in which the crystal conducts best, the ε₂ of the transitions between bands is already over 1 at 0.3 eV, the lowest energy that is looked at, so no onset is given.", "At 633 nm, by axis, ε is −12 + 15i nearly perpendicular to the ab plane, −2.4 + 13i at 7° from a and −0.37 + 14i along b. Depending on the polarisation, the reflectance runs from 49 to 69%, a contrast of 20 points.", "The absorption of a small sphere of it in water has no strong, clear peak between 0.5 and 5 eV, but rises to 76 μm² per μm³ by 5 eV. The sphere's plasmon needs ε₁ near −3.5 and a small ε₂.", "From 6.83 eV to 7.74 eV, ε₁ is negative for one polarisation and positive for another, and that is the widest of several such stretches. But to count as hyperbolic it has to be larger in size than ε₂ in both, and no such range is 0.05 eV wide. Within that stretch it comes nearest at 7.61 eV, where ε is −0.28 + 2.4i at 23° from c and 0.28 + 2.5i at 38° from a."]}, "run_times": {"this_property": ["r²SCAN single point with independent-particle optics (9 atoms, 360 k-points, 180-point k-mesh for the optics, 167 bands, k·p interpolation between the k-points): 63 s on 16 vCPUs (AMD EPYC)."]}}